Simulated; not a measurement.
{"formula": "Y6MgIn", "space_group": "P4/mmm", "property": "Bader charges", "method": {"name": "r²SCAN, with Bader's analysis of the density", "program": "our DFT code", "known_error": "In our tests on over 100 crystals, our DFT code's and VASP's mean charges of an element differed by 0.01 e in the median, and by about 0.3 e at most, in perchlorates, where our DFT code's match a calculation with all the electrons."}, "notes": ["Sites are numbered by element in the order of the structure's list, and are given only where an element's atoms differ by 0.05 e or more.", "A Bader charge is not an oxidation state: in a salt it's usually smaller, and in an alloy it also counts how the atoms share the space.", "Our own script averages the atoms' charges, and gives any maximum of the density on a bond between two like atoms of a non-metal or metalloid to those atoms.", "Electrons between the atoms, as in an electride, count as an atom's unless the density has a maximum there."], "caution": "The crystal's structure or ground state is in some doubt; see the notes after the results.", "values": {"mean_charges_e": {"Y": 0.56, "Mg": -1.01, "In": -2.33}, "charges_of_unlike_sites_e": {"Y1": 0.57, "Y2": 0.49, "Y3": 0.57}, "mean_basin_volumes_Å3": {"Y": 26.8, "Mg": 33.5, "In": 45.1}}, "structure": {"cell": {"a": 4.908, "c": 9.928}, "sites": [["Y", "1a", 0, 0, 0], ["Y", "1b", 0, 0, 0.5], ["Y", "4i", 0, 0.5, 0.2548], ["Mg", "1c", 0.5, 0.5, 0], ["In", "1d", 0.5, 0.5, 0.5]], "relaxed_in": "r²SCAN", "starting_structure": "a calculated one from the Alexandria database"}, "ground_state": {"method": "r²SCAN", "program": "our DFT code", "energy_above_hull_meV_per_atom": 61, "magnetic_order": "ferromagnetic", "kind_of_order_is_decided_in_this_method": false}, "notes_on_the_results": {"notes": ["The remaining notes are on the crystal's structure and ground state.", "The magnetic order is undecided, since the lowest states are too close to rank with confidence. DFT often gives a metal weak moments that the real one lacks, so this one's may not be real."]}, "run_times": {"this_property": ["Our DFT code, r²SCAN single point with Bader charges (8 atoms, 384 k-points, spin-polarised): 93 s on 4 vCPUs (AMD EPYC)."]}}